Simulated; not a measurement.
{"formula": "Y2Cu3Ga5", "space_group": "P-4m2", "property": "electric field gradients and quadrupole couplings", "method": {"name": "r²SCAN", "program": "dft", "known_error": "In our tests on 74 crystals, 83 quadrupole couplings of various elements lay typically 10% from the measured ones, and within 25% four times in five, though small ones can be far off."}, "notes": ["The gradients are for atoms at rest. Vzz is the tensor's principal value of largest size. A coupling is the size of eQVzz/h, for the isotope's tabulated quadrupole moment Q (Stone, IAEA, INDC(NDS)-0833, 2021). A site's number counts its element's sites in the structure's order."], "caution": "Some of these results are doubtful; see the notes after them.", "structure": {"cell": {"a": 4.099, "c": 10.255}, "sites": [["Y", "2g", 0, 0.5, 0.2414], ["Cu", "1a", 0, 0, 0], ["Cu", "1b", 0.5, 0.5, 0], ["Cu", "1c", 0.5, 0.5, 0.5], ["Ga", "1d", 0, 0, 0.5], ["Ga", "2g", 0, 0.5, 0.6392], ["Ga", "2g", 0, 0.5, 0.8775]], "relaxed_in": "r²SCAN", "starting_structure": "a guess, made by putting other elements into another crystal's structure, and relaxing or resizing it with learned potentials"}, "values": {"sites": {"Y": {"Vzz_1e21_V_per_m2": 2.75, "asymmetry": 0.69}, "Cu1": {"Vzz_1e21_V_per_m2": -0.5, "asymmetry": 0.0, "Vzz_axis": "along c", "isotope": "63Cu", "quadrupole_coupling_size_MHz": 2.64, "highest_NQR_line_MHz": 1.32}, "Cu2": {"Vzz_1e21_V_per_m2": -0.47, "asymmetry": 0.0, "Vzz_axis": "along c", "isotope": "63Cu", "quadrupole_coupling_size_MHz": 2.52, "highest_NQR_line_MHz": 1.26}, "Cu3": {"Vzz_1e21_V_per_m2": -1.87, "asymmetry": 0.0, "Vzz_axis": "along c", "isotope": "63Cu", "quadrupole_coupling_size_MHz": 9.92, "highest_NQR_line_MHz": 4.96}, "Ga1": {"Vzz_1e21_V_per_m2": -2.55, "asymmetry": 0.0, "isotope": "69Ga", "quadrupole_coupling_size_MHz": 10.6, "highest_NQR_line_MHz": 5.28}, "Ga2": {"Vzz_1e21_V_per_m2": -1.98, "asymmetry": 0.1, "isotope": "69Ga", "quadrupole_coupling_size_MHz": 8.17, "highest_NQR_line_MHz": 4.09}, "Ga3": {"Vzz_1e21_V_per_m2": 3.18, "asymmetry": 0.14, "isotope": "69Ga", "quadrupole_coupling_size_MHz": 13.2, "highest_NQR_line_MHz": 6.61}}}, "ground_state": {"method": "r²SCAN", "program": "dft", "energy_above_hull_meV_per_atom": 27, "magnetic_order": "none"}, "notes_on_the_results": {"notes": ["At Cu2, a coarser mesh of k-points changes the gradient by 6%.", "By Löwdin's projections, Cu1's d orbitals hold 9.70 electrons, and dxy + dx²−y² − (dxz + dyz)/2 − dz² is +0.01, with z along the axis of Vzz; Cu2's d orbitals hold 9.70 electrons, and dxy + dx²−y² − (dxz + dyz)/2 − dz² is +0.01, with z along the axis of Vzz; Cu3's d orbitals hold 9.71 electrons, and dxy + dx²−y² − (dxz + dyz)/2 − dz² is +0.01, with z along the axis of Vzz. These counts move charge from anions to cations, so they compare only between sites with like neighbours, and to about 0.03 electron. A positive imbalance makes Vzz more positive, but uneven p orbitals, which aren't counted, often outweigh it.", "At Y, Ga1, Ga2 and Ga3, a coarser mesh of k-points may change the gradient by up to a quarter, or by 0.04 × 10²¹ V/m² where it is small.", "The remaining notes are on the crystal's structure and ground state.", "The crystal lies 27 meV per atom above another structure of this formula, one from Alexandria in space group Ibam."]}, "run_times": {"this_property": ["r²SCAN single point with electric field gradients, 2 runs (10 atoms): 33 s (2,250 k-points) and 33 s (1,152 k-points) on 16 vCPUs.", "r²SCAN single point (10 atoms, 486 k-points): 84 s on 4 vCPUs (Intel Xeon).", "Together these used 23 vCPU-minutes."]}}